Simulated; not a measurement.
{"property": "binding of a point defect to a dislocation", "host": "Si", "host_structure": "diamond-cubic", "dislocation": "Lomer edge dislocation", "burgers_vector": "1/2⟨110⟩, 3.85 Å long", "line": "⟨110⟩", "glide_plane": "{001}", "form": "5/7 ring (rings as seen along the line)", "defect": "Sn in place of Si", "series": ["Substitutes for Si, and its vacancy, at the Lomer edge dislocation in Si, by defect", "Sn in place of Si at the dislocations of Si, by dislocation", "Substitutional Sn at the Lomer edge dislocation in diamond-cubic elements, by host"], "definition": "The defect's energy in the perfect crystal less that at its best place found at the core, each over the same cell without it, so that a positive value means attraction. The defect is defined by the atoms added and removed, and may take any shape. The main value has the Fermi level at the middle of each method's own gap, and on each side the charge that HSE06 makes stable there, among those found. The cores' own bands keep their filling.", "cell": "A periodic cell of 560 atoms, 15.4 Å long along the line, has two straight dislocations of opposite sign. Each lies 19 Å from the nearest other, and the cell was strained to cancel its mean stress, except along the line. One dislocation takes the defect.", "method": "Plane-wave PAW DFT in our DFT code, at 0 K, with no vibrations or spin–orbit coupling. Every run has a cutoff of 330 eV (the middle of its fade, and below the program's default for many elements) and Gaussian smearing of 0.01 eV. r²SCAN relaxed the structures, at its own lattice. The values in HSE06 and a dielectric-dependent r²SCAN hybrid (8.5% exact exchange, which is 1/ε∞ in r²SCAN) are single points on those. Each supercell's energy follows our DFT code's search for lower electronic states, magnetic ones included. The reference is a perfect supercell of 576 atoms with the same length along the line. Forces are under 0.02 eV/Å, at the k-point (¼, ¼, ¼). Charged cells have Kumagai and Oba's correction, with r²SCAN's static permittivity (a mean of 11.7), and the two cells are aligned by the potential at the atoms farthest from the cores. A charge counts only where our own test finds its carriers bound to the defect, and not spread through the cell or along a core. A carrier that only a hybrid's own relaxation would trap is missed.", "search": "At the core the learned potential PET-MAD made 65 relaxations, from unlike sites and from random leaps. At each charge of the main search another learned potential relaxed 45 starts. DFT relaxed 9 structures: the lowest of those and some sites picked for their strain or bonding, and at other charges its own lowest and some with a bond opened. The perfect crystal was searched likewise, with 3 in DFT.", "known_errors": "This kind of calculation missed its small check against measurements. In Si, r²SCAN binds neutral O 44% and neutral B 90% more strongly than measured, and neutral Au 53% more weakly, though measurements average over sites. A weaker check of sites, mostly against images of nitride alloys, passed with 9 of 10: in eight cases in GaN, AlN and diamond (four from one experiment) r²SCAN puts the solute on the observed side of the core, as its size alone would, and in GaN it picks the dislocation that gathers more Al, but not the one that gathers more Mg. Binding energies in other hosts, and the charge levels, are unchecked. In 15 repeats, a cell with 1.8 times the atoms changed r²SCAN's binding by 0.025 eV (3%) on average, and by up to 0.08 eV (20%) for a charged dopant in GaAs. In 5, a longer line changed it by 0.016 eV (1%) on average. In 29 random cases, two searches from different seeds, one twice as wide and neither with exchanges of atoms, gave main values within 0.05 eV in 25. For a vacancy and an interstitial in SiC they differed by 0.6 and 0.7 eV (19 and 66%). In 6 cases the energy at some charge differed by over 0.1 eV, so the other charges and the levels are less sure. On 67 bindings in 14 semiconductors, r²SCAN in VASP differed by 0.024 eV (2%) on average, and at most by 0.18 eV (43%), for Cu in InP. That leaves out five in which VASP ended in another spin state, and those in which it gave no value. In 58 tests of r²SCAN, PBEsol and RPBE on small cells, these settings gave forces within 0.5% of those at 600 eV with the default cores.", "doubts": ["Some of these results are doubtful; see the notes after them."], "charge": {"at_the_core": 0, "in_the_perfect_crystal": 0}, "binding_energy_eV": {"r²SCAN": 0.99, "HSE06": 0.99, "dielectric-dependent r²SCAN hybrid": 1.0}, "agreement": "All find attraction. They span 0.01 eV, or 1% of their mean size.", "by_charge": {"+2": {"r²SCAN at the core": "leaves holes in a band", "r²SCAN in the perfect crystal": "leaves holes in a band"}, "0": {"r²SCAN at the core": "4 Si at 2.61–2.71 Å, 0.0 μB", "r²SCAN in the perfect crystal": "4 Si at 2.53 Å, 0.0 μB", "binding_eV": {"r²SCAN": 0.99, "HSE06": 0.99}}, "−2": {"r²SCAN at the core": "leaves electrons in a band", "r²SCAN in the perfect crystal": "leaves electrons in a band"}}, "charge_levels": {"about": "Transitions between the charges that count, in eV above the perfect crystal's valence edge, so with no shallow, hydrogen-like ones. HSE06 has only the charges that r²SCAN makes stable in or near its gap, at the core or in the crystal. The core's are given only within the window in which the clean core stays neutral, as judged by the clean array's bands and by opening a bond to trap two carriers.", "r²SCAN": {"crystal's_gap": 0.77, "in_the_perfect_crystal": "none found", "window": [0.21, 0.54], "at_the_core": "none found", "binding_eV_with_the_Fermi_level_at_the_window's_ends": [0.99, 0.99]}, "HSE06": {"crystal's_gap": 1.15, "in_the_perfect_crystal": "none found", "window": [0.23, 0.93], "at_the_core": "none found", "binding_eV_with_the_Fermi_level_at_the_window's_ends": [0.99, 0.99]}}, "by_place": {"about": "r²SCAN's binding at each unlike place that it relaxed, with the charge 0 there and in the perfect crystal. ", "columns": ["x from the core's middle (Å)", "y", "the clean site's volume (% over the crystal's)", "nearest atoms", "binding (eV)"], "rows": [[0.0, -3.0, 20.7, "4 Si at 2.61–2.71 Å", 0.99], [0.0, -4.5, 9.2, "4 Si at 2.60–2.62 Å", 0.62], [-2.2, -1.9, 10.8, "4 Si at 2.57–2.69 Å", 0.53], [-9.7, -7.5, -0.1, "4 Si at 2.51–2.55 Å", 0.0, "between the dislocations"], [0.0, 4.1, -10.9, "4 Si at 2.47 Å", -0.8]]}, "structures_in_r²SCAN": {"about": "Of the main states. Atoms are given in Å from the guest, with z along the line, and at the core y normal to {001}. The crystal's nearest neighbours are 2.36 Å apart. A Löwdin charge depends on its basis, and suits only a comparison of the two places.", "clean_core": {"period_ang": 3.85, "in_7.70_ang_of_line": {"rings_of_3_4_5_or_7_atoms": {"5": 4, "7": 4}, "atoms_without_their_four_usual_neighbours": {}}, "shortest_and_longest_bonds_ang": {"Si–Si": [2.27, 2.56]}, "least_and_greatest_bond_angle_deg": [96, 129]}, "at_the_core": {"ang_from_the_core's_middle": 3.0, "side": "away from the extra half-plane (stretched)", "clean_site's_Voronoi_volume_percent_over_the_crystal's": 20.7, "clean_site's_neighbours": {"Si": 4}, "electron's_potential_energy_at_the_clean_site_over_the_far_atoms'_eV": -0.7, "nearest_atoms": "4 Si at 2.61–2.71 Å", "ang_off_its_site": 0.08, "host_atoms_that_moved_over_0.3_bonds": 0, "Lowdin_charge_e": 0.16, "moment_added_to_the_cell_muB": 0.0, "atoms": ["Sn 0.00 0.00 0.00", "Si 0.00 -1.63 2.04", "Si 0.00 -1.63 -2.04", "Si 2.42 1.23 0.00", "Si -2.42 1.23 0.00", "Si 0.00 -0.09 3.88", "Si 0.00 -0.09 -3.88", "Si 1.98 -3.03 1.94", "Si -1.98 -3.03 1.94", "Si 1.98 -3.03 -1.95", "Si -1.98 -3.03 -1.95", "Si 2.70 2.52 1.95", "Si -2.70 2.52 1.95", "Si -2.70 2.52 -1.95", "Si 2.70 2.52 -1.95", "Si 4.21 -0.32 0.00", "Si -4.21 -0.31 0.00"]}, "in_the_perfect_crystal": {"nearest_atoms": "4 Si at 2.53 Å", "ang_off_its_site": 0.0, "host_atoms_that_moved_over_0.3_bonds": 0, "Lowdin_charge_e": 0.17, "moment_added_to_the_cell_muB": 0.0, "relaxation_volume_from_the_cell's_pressure_ang3": 11.8, "atoms": ["Sn 0.00 0.00 0.00", "Si 1.20 -0.85 2.06", "Si 1.20 -0.85 -2.06", "Si -2.39 -0.85 0.00", "Si 0.00 2.53 0.00", "Si 0.00 0.00 3.89", "Si 0.00 0.00 -3.89", "Si -3.38 0.00 1.95", "Si -3.38 0.00 -1.95", "Si -2.25 -3.18 0.00", "Si 2.25 3.18 0.00", "Si 3.38 0.00 1.95", "Si -1.12 3.19 1.95", "Si 3.38 0.00 -1.95", "Si 1.13 -3.18 1.95", "Si -1.12 3.19 -1.95", "Si 1.13 -3.18 -1.95"]}}, "notes_on_the_results": {"doubts": ["So whatever happens over about 5 Å from a core may owe more to the cell than to a lone dislocation."]}, "run_times": ["r²SCAN relaxation of the host alone in the dipole's cell, with a search for lower electronic states, in our DFT code (560 atoms): 302 s on 32 vCPUs (AMD EPYC).", "a search of a defect's sites and shapes, with the learned potential PET-MAD, 2 runs (560 to 576 atoms): 245 to 250 s each on 16 vCPUs (AMD EPYC).", "r²SCAN relaxation of the defect in the dipole's cell, with a search for lower electronic states, in our DFT code, 9 runs (560 atoms): 263 to 583 s each on 32 vCPUs (AMD EPYC).", "relaxations with a learned potential, and not DFT, 6 runs (560 to 576 atoms): 4 to 8 s each on one shared H100.", "HSE06 single point of the defect in the dipole's cell, with a search for lower electronic states, in our DFT code (560 atoms): 43 s on one H200.", "HSE06 single point of the host alone in the dipole's cell, with a search for lower electronic states, in our DFT code (560 atoms): 49 s on one H100.", "r²SCAN relaxation of carriers that the clean core traps, in the dipole's cell, with a search for lower electronic states, in our DFT code, 2 runs (560 atoms): 529 to 591 s each on 32 vCPUs (AMD EPYC).", "dielectric-dependent r²SCAN hybrid single point of the defect in the dipole's cell, with a search for lower electronic states, in our DFT code (560 atoms): 63 s on one H200.", "dielectric-dependent r²SCAN hybrid single point of the host alone in the dipole's cell, with a search for lower electronic states, in our DFT code (560 atoms): 56 s on one H200.", "r²SCAN relaxation of the host alone in the perfect supercell, with a search for lower electronic states, in our DFT code (576 atoms): 321 s on 32 vCPUs (AMD EPYC).", "r²SCAN relaxation of the defect in the perfect supercell, with a search for lower electronic states, in our DFT code, 3 runs (576 atoms): 305 to 385 s each on 32 vCPUs (AMD EPYC).", "HSE06 single point of the defect in the perfect supercell, with a search for lower electronic states, in our DFT code (576 atoms): 48 s on one H100.", "HSE06 single point of the host alone in the perfect supercell, with a search for lower electronic states, in our DFT code (576 atoms): 47 s on one H100.", "dielectric-dependent r²SCAN hybrid single point of the defect in the perfect supercell, with a search for lower electronic states, in our DFT code (576 atoms): 59 s on one H200.", "dielectric-dependent r²SCAN hybrid single point of the host alone in the perfect supercell, with a search for lower electronic states, in our DFT code (576 atoms): 56 s on one H200."]}